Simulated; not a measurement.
{"formula": "La3EuO4Cl4", "space_group": "Pmm2", "property": "orbital make-up of the electronic states", "method": {"name": "r²SCAN, with Löwdin's projections of the states", "program": "our DFT code", "known_error": "In our tests on 61 crystals, our DFT code and VASP agreed within 0.05 eV on a centre and 1 point on a share nine times in ten, but another choice of orbitals often changes a share by 10 to 60% of itself, and typically moves a centre by 0.1 eV, or by 0.3 for an early metal's d and 0.7 for a metal's p."}, "notes": ["Our DFT code projects the states on free atoms' orbitals, made orthogonal by Löwdin's method, and our own script averages over energy, so counts and shares are approximate.", "A shell's centre is the mean energy of the middle 80% of its filled states, over all its element's atoms, and its marks are the means around their 10% and 90% points. Its count includes its share of the bonds, so a formally empty shell has one too.", "What a shell has below the lowest energy that is counted, as in the 2s bands of N, O and F, is left out, so its count can be short.", "Energies are from the valence-band top, and states are counted down to −12 eV. A shell may have gaps between its marks, so its centre is a mean and needn't be a level. Weight in a distant band can pull a mark far out, and the centre too.", "The shares of the highest filled and the lowest empty state are means over any states that are degenerate with them. Those within 0.3 eV can differ, since a flatter band nearby can outweigh that state.", "The rest of the states lies in shells that aren't named, such as most elements' outer s, or in no orbital, as between the atoms. Most metals' empty p shells aren't projected on, so their neighbours' counts and shares take in part of that weight.", "The d shells of La and Eu are wide enough to take in part of the neighbours' states, so their weight in the filled states can be too high.", "The f shell of La is empty in the free atom, so its count is mixed in from other states, and its weight in the filled states depends much on the projection.", "These states are calculated without spin–orbit coupling, which would split Eu 4f.", "The remaining notes are on the crystal's structure and ground state.", "r²SCAN puts Eu's filled 4f levels too high, which narrows the gap of a compound of divalent Eu or closes it, and its volume can be 5% too small. It also binds trivalent Eu too weakly, by about 0.6 eV for each Eu atom beyond its usual error, in our test against measurement.", "Beside the open 4f shell of trivalent Ce, Eu or Yb, the gap in r²SCAN usually opens at the 4f levels, and was 4 to 8 times too narrow in our tests on five oxides.", "r²SCAN can choose the wrong magnetic order, or give one to a crystal that really has none."], "caution": "The crystal's structure or ground state is in some doubt; see the notes after the results.", "values": {"filled_shells": {"La 5d": {"electrons_per_atom": 1.2, "centre_eV": -2.21, "lower_mark_eV": -3.3, "upper_mark_eV": -1.0}, "La 4f": {"electrons_per_atom": 0.2, "centre_eV": -1.28, "lower_mark_eV": -2.5, "upper_mark_eV": -0.5}, "Eu 5d": {"electrons_per_atom": 1.1, "centre_eV": -2.25, "lower_mark_eV": -3.3, "upper_mark_eV": -1.1}, "Eu 4f": {"electrons_per_atom": 6.2, "centre_eV": -1.03, "lower_mark_eV": -1.7, "upper_mark_eV": -0.3}, "O 2p": {"electrons_per_atom": 4.7, "centre_eV": -1.44, "lower_mark_eV": -2.6, "upper_mark_eV": -0.5}, "Cl 3p": {"electrons_per_atom": 5.4, "centre_eV": -2.13, "lower_mark_eV": -3.3, "upper_mark_eV": -0.9}}, "shares_within_0.3_eV_of_the_valence_band_top_percent": {"O 2p": 49, "Eu 4f": 38, "Cl 3p": 6, "La 5d": 2, "La 4f": 2, "Eu 5d": 1, "the rest": 3}, "shares_within_0.3_eV_of_the_conduction_band_bottom_percent": {"Eu 4f": 82, "O 2p": 13, "Eu 5d": 2, "Cl 3p": 2, "the rest": 1}, "shares_of_the_highest_filled_state_percent": {"O 2p": 58, "Eu 4f": 28, "Cl 3p": 8, "La 4f": 2, "La 5d": 1, "Eu 5d": 1, "the rest": 3}, "shares_of_the_lowest_empty_state_percent": {"Eu 4f": 92, "O 2p": 4, "Eu 5d": 1, "the rest": 1}, "other_spins_edge_below_the_valence_band_top_eV": 0.34, "other_spins_edge_above_the_conduction_band_bottom_eV": 3.76, "top_and_bottom_have_opposite_spins": false}, "structure": {"cell": {"a": 4.076, "b": 8.146, "c": 6.937}, "sites": [["La", "1a", 0, 0, 0], ["La", "2h", 0.5, 0.2521, 0.3536], ["Eu", "1b", 0, 0.5, 0.0108], ["O", "1c", 0.5, 0, 0.177], ["O", "1d", 0.5, 0.5, 0.1748], ["O", "2g", 0, 0.2555, 0.1759], ["Cl", "1a", 0, 0, 0.5452], ["Cl", "1b", 0, 0.5, 0.5513], ["Cl", "2h", 0.5, 0.2538, 0.8115]], "relaxed_in": "r²SCAN", "starting_structure": "a guess, made by putting other elements into another crystal's structure, and relaxing or resizing it with learned potentials"}, "ground_state": {"method": "r²SCAN", "program": "our DFT code", "energy_above_hull_meV_per_atom": 7, "magnetic_order": "ferromagnetic", "kind_of_order_is_decided_in_this_method": false}, "notes_on_the_results": {"notes": ["The remaining notes are on the crystal's structure and ground state.", "Its Eu has a moment of about 6 μB, which marks it as trivalent, or nearly so. The real trivalent ion has no moment in its ground state, since its orbital moment, which is left out here, cancels its spin. r²SCAN also puts its one empty majority-spin 4f level at or just above the Fermi level, which closes any real gap or makes it far too narrow.", "The magnetic order is undecided, since the lowest states are too close to rank with confidence."]}, "run_times": {"this_property": ["Our DFT code, r²SCAN single point with density of states (12 atoms, 140 k-points, 784-point k-mesh for the density of states, spin-polarised): 2.3 min on 16 vCPUs (Intel Xeon)."]}}